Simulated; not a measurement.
{"formula": "CaMg4S5", "space_group": "C2/m", "property": "band gap", "method": {"name": "HSE06, without phonons or spin–orbit coupling, but for the values that name the coupling", "program": "dft"}, "notes": ["Coordinates of k are in the reciprocal axes of the conventional cell."], "values": {"band_gap_eV": 4.18, "gap_type": "indirect", "valence_top_at": "Γ", "conduction_bottom_at": "zone-boundary point k = (0.5, 0.5, 0)", "least_direct_gap_eV": 4.5, "least_direct_gap_at": "Γ", "band_gap_with_spin_orbit_eV": 4.15}, "structure": {"cell": {"a": 12.441, "b": 3.749, "c": 9.207, "beta": 119.47}, "sites": [["Ca", "2a", 0, 0, 0], ["Mg", "4i", 0.1991, 0, 0.7941], ["Mg", "4i", 0.4014, 0, 0.5979], ["S", "2c", 0, 0, 0.5], ["S", "4i", 0.2058, 0, 0.3109], ["S", "4i", 0.3936, 0, 0.1095]], "relaxed_in": "r²SCAN", "starting_structure": "a calculated one from the Alexandria database"}, "ground_state": {"method": "r²SCAN", "program": "dft", "energy_above_hull_meV_per_atom": 24, "band_gap_eV": 3.72, "magnetic_order": "none"}, "notes_on_the_results": {"notes": ["The gap with spin–orbit coupling is HSE06's, less the 0.03 eV that the coupling takes from the gap in r²SCAN on this structure."], "on_the_method": {"known_error": "In our tests on crystals other than halides to which it gave 4 to 6 eV, HSE06 missed 14 measured band gaps by 0.4 eV on average, nearly always too narrow, and 28 edges of absorption by as much, either way."}}, "run_times": {"this_property": ["HSE06 single point with band energies (10 atoms, 30 k-points, bands at 6 k-points): 15 s on 16 vCPUs (AMD EPYC).", "r²SCAN+SOC single point with band energies (10 atoms, 54 k-points, with a search for the band edges over many further k-points): 10 s on 16 vCPUs (AMD EPYC).", "Together these used 6.7 vCPU-minutes.", "Of these, the runs added for a study of the band edges with spin–orbit coupling (methods run: r²SCAN+SOC) used 2.7 vCPU-minutes.", "A calculation may also rest on runs that weren't added for it."]}}